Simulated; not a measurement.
{"material": "amorphous SiO₂/largely crystalline HfO₂ with an oxide layer of Dy, at 3.6×10¹⁴ cations/cm²", "family": "thinner and thicker dipole layers between amorphous silica and largely crystalline hafnia", "design": {"dopant": "Dy", "codopant": null, "share": 50, "cations": 4}, "added_cations_1e14_per_cm2": {"Dy": 3.63}, "method": "Learned potentials made this structure. NEP89 quenched the two films, and PET-MAD relaxed them, and then, with every mass set to 25 u, melted the middle of the stack at 5000 K, held it at 3200 K for 4.5 ps, cooled it to 1400 K in 9 ps and then to 100 K, and relaxed it. r²SCAN in our DFT code at 500 eV (PAW, Γ point, dipole correction) then relaxed it for up to 12 steps, towards 0.12 eV/Å. Atoms tagged 0 stayed where the potentials put them, and those tagged 2 moved as one body. The undoped stacks' and crystalline oxides' values were calculated beforehand in our DFT code, with the same PAW files. A threshold shift is the vacuum step of a blank, which is the same stack with a layer of HfO₂, less this stack's. The learned potential is poor for open 4f shells, so it melted Y in place of Dy, and only the DFT relaxation tells the two apart. There Dy is trivalent, with its 4f electrons held in the core, so their levels are left out of the gap. The blank's layer has as many cations as this one. What HSE06 adds to the blank is taken from a blank with eight. No cell was tested for whether bonds still join the silica to the hafnia.", "check_against_measurements": "At this dose the method failed its check. With La, Al and Y, mean shifts from the blank were 0.165 V off, where predicting no shift gives 0.166, though the three came out in the measured order. From the stack with no layer, which wasn't the check's zero, they were 0.05 V off. The measured values were interpolated or scaled from other doses, and the other elements and quantities are unchecked at this one. Measured with Dy alone, in other stacks: about −0.25 V from a 1 nm cap, of which an unknown share reached the interface (Van Elshocht et al., Journal of Vacuum Science and Technology B 27, 209, 2009).", "limits": "There is no silicon channel, gate metal or fixed charge, and the layer was put at the interface by hand. The potentials have no explicit long-range electrostatics. PET-MAD's energies favour large dipoles more than r²SCAN's do, so it probably exaggerates differences between layers. The slab's free faces can set its gap. The melt's height is fixed by an assumed volume for each oxide, which the added thickness mostly repeats.", "note": "This is one small glass. Its step scatters from glass to glass by 0.6 to 1.2 V, depending on the layer, so only the mean of many is a prediction. A state's shares are as our DFT code divides it among the atoms, and another division would give other shares.", "caution": "Some of these results are doubtful; see the notes after them.", "zero_of_the_shifts": "The blank only adds HfO₂ to HfO₂, which should shift nothing, yet its vacuum step lies 0.21 ± 0.05 V from that of the stack with no layer, for an unknown cause. So the zero of these shifts is unsure by about that much, and those from the blank were mostly more negative than the measured ones. This layer's mean shift is negative from the blank and positive from the stack with no layer, so the calculation doesn't show which way it moves a threshold.", "threshold_shift_of_all_cells_V": {"mean": -0.096, "standard_error": 0.072, "cells": 127, "mean_from_the_stack_with_no_layer": 0.116}, "r2SCAN": {"vacuum_step_hafnia_less_silica_eV": -0.853, "slab_gap_eV": 4.343, "highest_filled_state_shares": {"O": 0.95, "Si": 0.0, "Hf": 0.05, "Dy": 0.0}, "lowest_empty_state_shares": {"O": 0.45, "Si": 0.01, "Hf": 0.47, "Dy": 0.06}, "threshold_shift_V": -0.814, "largest_force_left_eV_per_angstrom": 0.361, "dopants": {"Dy": {"effective_coordination_number": 4.91, "oxygen_bond_angstrom": 2.235, "share_of_its_oxygens_on_Si": 0.5, "share_of_its_oxygens_on_Hf": 0.75}}, "Si_O_Si_bridges": 43, "oxygens_on_one_Si": 11, "O_O_bonds": 0}, "structure_from_the_learned_potentials": {"cell_angstrom": [10.5, 10.5, 28.0], "elements": "O O O Si O O Si O O Si Si Si O O Si Si O Si O Si O Si Si Si O O Si O Si O O O Si Si O O Si O O Si O O Si O O O O O O O O O O Si O Si Si O O Si O O O O O O O O Si O O O O O O O Hf Hf Hf Hf Hf Hf O Hf O Hf O O O O Hf O Hf O O O Hf O O Hf O O O O O O Hf Hf O O O O Hf Hf O O O O O O O O O O Hf O O O O O Hf Hf Hf Hf O Hf O Hf O O O O O Hf Dy Dy O O Dy O O Dy O O", "tags": "1001000010000011101111011111001000101000010000101111001100011000011101012112222121111112122211222211221111112121212121112122212122112222121212211111111111", "positions_angstrom": [[10.098, 4.961, 15.012], [1.394, 6.51, 7.6], [8.62, 4.161, 5.342], [1.013, 6.972, 11.342], [8.257, 10.079, 8.882], [5.277, 7.773, 5.814], [3.845, 8.242, 6.382], [9.301, 0.424, 6.78], [5.103, 8.431, 10.182], [4.896, 7.31, 9.092], [1.675, 0.043, 8.968], [8.517, 4.153, 8.47], [9.757, 8.275, 7.514], [2.667, 0.768, 7.931], [8.104, 10.231, 10.48], [6.083, 2.026, 14.0], [5.477, 1.942, 12.485], [6.628, 7.547, 6.668], [4.341, 5.968, 9.808], [1.258, 1.12, 14.094], [4.162, 2.258, 10.206], [7.906, 7.99, 12.308], [4.367, 3.67, 6.385], [5.499, 9.313, 11.449], [8.984, 0.861, 11.238], [1.859, 8.326, 11.672], [7.922, 4.774, 11.461], [1.938, 0.057, 13.099], [2.022, 5.938, 6.217], [6.277, 7.185, 8.235], [8.577, 8.76, 11.077], [3.202, 4.806, 6.25], [3.911, 0.792, 6.92], [8.727, 9.536, 7.431], [6.39, 2.773, 9.886], [3.847, 7.892, 7.986], [2.533, 9.795, 11.818], [3.892, 2.138, 5.962], [4.679, 3.568, 7.974], [0.535, 7.675, 8.32], [0.061, 2.708, 6.511], [6.44, 4.284, 11.812], [7.195, 4.681, 6.012], [7.486, 8.92, 6.6], [1.434, 8.998, 8.564], [0.747, 5.16, 5.5], [8.697, 8.185, 13.712], [3.81, 9.864, 6.139], [0.279, 7.122, 9.876], [6.544, 10.425, 10.885], [6.379, 8.448, 12.515], [0.862, 2.551, 13.368], [7.202, 4.192, 7.55], [10.064, 4.243, 6.162], [7.95, 6.317, 12.2], [3.746, 5.648, 11.3], [5.148, 2.332, 8.903], [7.341, 6.294, 5.951], [0.371, 0.977, 8.766], [5.297, 3.012, 11.264], [2.155, 0.121, 10.49], [2.702, 7.331, 5.628], [9.688, 4.899, 7.613], [8.979, 2.593, 8.587], [5.714, 4.137, 5.534], [0.173, 6.495, 12.66], [4.058, 4.13, 11.862], [8.349, 4.885, 9.91], [9.943, 1.676, 7.635], [2.085, 5.692, 11.288], [5.21, 1.019, 7.916], [4.125, 9.805, 12.088], [9.91, 0.893, 22.658], [1.103, 9.486, 16.856], [8.22, 9.647, 16.829], [1.161, 3.287, 20.642], [2.913, 4.704, 21.123], [1.161, 2.041, 22.23], [8.166, 7.286, 22.233], [10.113, 5.607, 17.128], [6.413, 4.705, 21.122], [8.23, 3.166, 18.541], [7.728, 1.808, 13.874], [8.278, 8.551, 18.569], [2.958, 7.17, 18.702], [2.717, 0.169, 17.094], [1.254, 6.816, 16.942], [8.172, 8.535, 20.65], [8.196, 4.598, 17.131], [1.162, 5.814, 20.843], [9.913, 9.95, 21.136], [1.164, 8.536, 20.65], [1.082, 3.023, 18.554], [9.178, 7.14, 16.008], [9.916, 8.582, 22.612], [2.912, 8.584, 22.606], [8.162, 2.039, 22.228], [2.91, 3.336, 22.598], [6.465, 2.089, 18.084], [6.343, 5.616, 17.121], [9.911, 3.335, 22.603], [4.661, 0.566, 20.839], [9.963, 9.606, 19.083], [9.859, 2.069, 18.158], [6.847, 5.97, 15.111], [1.224, 4.246, 17.042], [4.69, 8.245, 18.456], [2.93, 5.659, 17.122], [4.664, 5.818, 20.835], [2.904, 5.316, 15.008], [6.41, 3.335, 22.594], [4.703, 4.335, 16.99], [2.91, 9.952, 21.132], [8.696, 6.176, 14.346], [2.917, 6.141, 22.651], [4.642, 6.844, 16.858], [8.164, 0.562, 20.844], [9.992, 4.462, 19.009], [10.204, 0.56, 14.243], [2.969, 4.407, 18.969], [2.912, 0.896, 22.654], [6.344, 4.473, 19.005], [1.16, 0.564, 20.845], [4.659, 3.292, 20.639], [6.412, 9.953, 21.131], [6.407, 9.654, 18.969], [6.414, 6.142, 22.65], [2.932, 1.913, 18.143], [8.168, 3.286, 20.642], [8.164, 5.815, 20.839], [9.302, 1.97, 12.825], [4.675, 3.149, 18.554], [4.66, 2.042, 22.224], [4.665, 7.288, 22.229], [9.913, 6.14, 22.655], [9.914, 4.702, 21.127], [9.03, 3.94, 12.324], [1.164, 7.287, 22.234], [6.658, 7.205, 18.303], [6.415, 8.584, 22.603], [2.77, 9.711, 18.962], [4.663, 8.54, 20.647], [6.41, 0.895, 22.652], [1.114, 8.246, 18.534], [1.294, 4.786, 13.645], [9.787, 9.227, 15.469], [4.451, 9.677, 16.995], [5.78, 3.468, 14.594], [4.937, 5.292, 14.021], [4.279, 6.61, 12.44], [9.789, 7.129, 18.542], [6.38, 0.281, 16.853], [5.602, 0.868, 15.005], [2.078, 1.194, 15.464]]}, "structure_after_r2SCAN": {"cell_angstrom": [10.5, 10.5, 28.0], "elements": "O O O Si O O Si O O Si Si Si O O Si Si O Si O Si O Si Si Si O O Si O Si O O O Si Si O O Si O O Si O O Si O O O O O O O O O O Si O Si Si O O Si O O O O O O O O Si O O O O O O O Hf Hf Hf Hf Hf Hf O Hf O Hf O O O O Hf O Hf O O O Hf O O Hf O O O O O O Hf Hf O O O O Hf Hf O O O O O O O O O O Hf O O O O O Hf Hf Hf Hf O Hf O Hf O O O O O Hf Dy Dy O O Dy O O Dy O O", "tags": "1001000010000011101111011111001000101000010000101111001100011000011101012112222121111112122211222211221111112121212121112122212122112222121212211111111111", "positions_angstrom": [[10.51, 4.598, 14.52], [1.394, 6.51, 7.6], [8.62, 4.161, 5.342], [1.052, 6.851, 11.16], [8.257, 10.079, 8.882], [5.277, 7.773, 5.814], [3.845, 8.242, 6.382], [9.301, 0.424, 6.78], [5.046, 8.392, 10.225], [4.896, 7.31, 9.092], [1.675, 0.043, 8.968], [8.517, 4.153, 8.47], [9.757, 8.275, 7.514], [2.667, 0.768, 7.931], [8.015, 10.248, 10.465], [5.995, 2.057, 14.077], [5.391, 2.011, 12.551], [6.628, 7.547, 6.668], [4.42, 5.889, 9.676], [1.226, 1.015, 13.93], [4.131, 2.202, 10.178], [7.921, 7.948, 12.226], [4.367, 3.67, 6.385], [5.455, 9.273, 11.49], [8.846, 0.884, 11.294], [1.927, 8.17, 11.487], [7.796, 4.746, 11.413], [1.667, -0.342, 13.09], [2.022, 5.938, 6.217], [6.277, 7.185, 8.235], [8.49, 8.775, 10.989], [3.202, 4.806, 6.25], [3.911, 0.792, 6.92], [8.727, 9.536, 7.431], [6.365, 2.735, 9.927], [3.847, 7.892, 7.986], [2.487, 9.656, 11.776], [3.892, 2.138, 5.962], [4.679, 3.568, 7.974], [0.535, 7.675, 8.32], [0.061, 2.708, 6.511], [6.26, 4.391, 11.706], [7.195, 4.681, 6.012], [7.486, 8.92, 6.6], [1.434, 8.998, 8.564], [0.747, 5.16, 5.5], [8.92, 8.083, 13.458], [3.81, 9.864, 6.139], [0.187, 7.082, 9.811], [6.446, 10.411, 10.881], [6.394, 8.422, 12.542], [0.904, 2.321, 12.997], [7.202, 4.192, 7.55], [10.064, 4.243, 6.162], [7.951, 6.312, 11.977], [3.743, 5.597, 11.119], [5.148, 2.332, 8.903], [7.341, 6.294, 5.951], [0.371, 0.977, 8.766], [5.207, 2.992, 11.251], [2.152, 0.082, 10.504], [2.702, 7.331, 5.628], [9.688, 4.899, 7.613], [8.979, 2.593, 8.587], [5.714, 4.137, 5.534], [0.294, 6.291, 12.468], [3.924, 4.083, 11.735], [8.344, 4.83, 9.911], [9.943, 1.676, 7.635], [2.101, 5.594, 10.955], [5.21, 1.019, 7.916], [4.067, 9.747, 12.155], [10.44, 0.309, 21.944], [1.796, 8.999, 16.113], [8.733, 9.217, 16.237], [1.69, 2.702, 19.928], [3.443, 4.119, 20.41], [1.69, 1.456, 21.516], [8.696, 6.701, 21.519], [10.609, 5.107, 16.591], [6.942, 4.12, 20.409], [8.755, 2.596, 17.85], [7.556, 1.4, 14.011], [8.812, 7.926, 17.83], [3.552, 6.627, 18.056], [3.386, -0.265, 16.339], [1.75, 6.31, 16.379], [8.702, 7.95, 19.937], [8.695, 4.038, 16.428], [1.692, 5.23, 20.129], [10.443, 9.365, 20.422], [1.694, 7.951, 19.936], [1.606, 2.419, 17.834], [9.753, 6.841, 15.586], [10.446, 7.998, 21.899], [3.442, 7.999, 21.892], [8.691, 1.454, 21.514], [3.44, 2.752, 21.884], [7.0, 1.481, 17.477], [6.812, 4.946, 16.426], [10.441, 2.75, 21.89], [5.191, -0.019, 20.126], [10.509, 9.043, 18.325], [10.365, 1.493, 17.455], [7.359, 5.833, 14.622], [1.7, 3.742, 16.403], [5.266, 7.687, 17.703], [3.396, 5.104, 16.619], [5.193, 5.234, 20.121], [3.297, 4.872, 14.519], [6.939, 2.751, 21.88], [5.086, 3.822, 16.555], [3.44, 9.368, 20.418], [9.179, 5.946, 13.907], [3.446, 5.557, 21.938], [5.106, 6.259, 16.039], [8.694, -0.023, 20.13], [10.483, 3.864, 18.328], [10.143, 0.616, 14.241], [3.388, 3.797, 18.342], [3.441, 0.311, 21.94], [6.911, 3.864, 18.321], [1.689, -0.021, 20.131], [5.189, 2.707, 19.926], [6.941, 9.368, 20.418], [6.909, 9.092, 18.228], [6.943, 5.557, 21.937], [3.458, 1.311, 17.602], [8.697, 2.702, 19.928], [8.694, 5.23, 20.126], [9.142, 1.904, 12.926], [5.184, 2.476, 17.902], [5.19, 1.457, 21.51], [5.194, 6.703, 21.516], [10.442, 5.555, 21.942], [10.443, 4.117, 20.414], [8.771, 3.879, 12.41], [1.693, 6.702, 21.52], [7.14, 6.608, 17.569], [6.944, 7.999, 21.89], [3.364, 9.186, 18.192], [5.192, 7.956, 19.934], [6.939, 0.31, 21.938], [1.687, 7.775, 17.832], [1.719, 4.428, 13.208], [10.356, 8.934, 14.962], [5.048, 9.075, 16.204], [6.208, 3.604, 14.454], [5.249, 5.502, 13.767], [4.207, 6.613, 12.232], [10.334, 6.553, 18.036], [6.89, -0.22, 16.172], [5.233, 1.078, 15.152], [2.172, 1.089, 15.2]]}, "notes_on_the_results": {"known_limit": "Where our DFT code holds a lanthanide's 4f shell in the core, it uses pslibrary's PAW files with an added f projector. That projector was set by agreement with VASP, so a repeat in VASP isn't wholly independent. "}, "run_times": ["melt and quench of 2 cells with the learned potential PET-MAD, 64 runs (154 atoms): 2,453 to 8,651 s each on 4 vCPUs (AMD EPYC, Intel Xeon).", "r²SCAN relaxation in our DFT code, 128 runs (154 atoms): 119 to 1,497 s each on 16 vCPUs (AMD EPYC, Intel Xeon).", "HSE06 single point in our DFT code, 4 runs (154 atoms): 420 to 805 s each on 16 vCPUs (AMD EPYC, Intel Xeon)."]}